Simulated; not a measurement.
{"formula": "Ba8Bi3AsBr4", "space_group": "R-3m", "property": "orbital make-up of the electronic states", "method": {"name": "r²SCAN+rVV10, with Löwdin's projections of the states", "program": "our DFT code", "known_error": "In our tests on 61 crystals, our DFT code and VASP agreed within 0.05 eV on a centre and 1 point on a share nine times in ten, but another choice of orbitals often changes a share by 10 to 60% of itself, and typically moves a centre by 0.1 eV, or by 0.3 for an early metal's d and 0.7 for a metal's p."}, "notes": ["Our DFT code projects the states on free atoms' orbitals, made orthogonal by Löwdin's method, and our own script averages over energy, so counts and shares are approximate.", "A shell's centre is the mean energy of the middle 80% of its filled states, over all its element's atoms, and its marks are the means around their 10% and 90% points. Its count includes its share of the bonds, so a formally empty shell has one too.", "Energies are from the valence-band top, and states are counted down to −17 eV. A shell may have gaps between its marks, so its centre is a mean and needn't be a level. Weight in a distant band can pull a mark far out, and the centre too.", "The shares of the highest filled and the lowest empty state are means over any states that are degenerate with them. Those within 0.3 eV can differ, since a flatter band nearby can outweigh that state.", "The rest of the states lies in shells that aren't named, such as most elements' outer s, or in no orbital, as between the atoms. Most metals' empty p shells aren't projected on, so their neighbours' counts and shares take in part of that weight.", "The empty d shell of Ba is projected on for the shares, and not for the counts.", "The d shell of Ba is wide enough to take in part of the neighbours' states, so its weight in the filled states can be too high.", "These states are calculated without spin–orbit coupling, which would split Ba 5p, Bi 6p and Br 4p, and could mix or swap the make-up of the band edges.", "The remaining notes are on the crystal's structure and ground state.", "The ground state's two gaps alone don't show whether spin–orbit coupling has inverted the bands.", "Without spin–orbit coupling, the gap in r²SCAN+rVV10 of a compound of Pb, Bi or Po can be far wider than the real one, as it is in PbTe and Bi₂Te₃.", "With spin–orbit coupling a gap in r²SCAN+rVV10 is usually too narrow, unless the bands are inverted, so it needn't be nearer the real one than the gap without."], "values": {"filled_shells": {"Ba 5p": {"electrons_per_atom": 6.0, "centre_eV": -13.48, "lower_mark_eV": -13.7, "upper_mark_eV": -13.4}, "Bi 6s": {"electrons_per_atom": 1.8, "centre_eV": -9.07, "lower_mark_eV": -10.0, "upper_mark_eV": -9.0}, "Bi 6p": {"electrons_per_atom": 5.0, "centre_eV": -0.56, "lower_mark_eV": -1.3, "upper_mark_eV": -0.2}, "As 4s": {"electrons_per_atom": 1.8, "centre_eV": -8.69, "lower_mark_eV": -9.5, "upper_mark_eV": -8.7}, "As 4p": {"electrons_per_atom": 5.0, "centre_eV": -0.75, "lower_mark_eV": -1.1, "upper_mark_eV": -0.4}, "Br 4p": {"electrons_per_atom": 5.8, "centre_eV": -4.54, "lower_mark_eV": -4.8, "upper_mark_eV": -4.1}}, "shares_within_0.3_eV_of_the_valence_band_top_percent": {"Bi 6p": 62, "Ba 5d": 31, "As 4p": 2, "Br 4p": 1, "the rest": 3}, "shares_within_0.3_eV_of_the_conduction_band_bottom_percent": {"Ba 5d": 93, "Bi 6p": 2, "Br 4p": 1, "the rest": 4}, "shares_of_the_highest_filled_state_percent": {"Bi 6p": 67, "Ba 5d": 27, "Br 4p": 3, "the rest": 2}, "shares_of_the_lowest_empty_state_percent": {"Ba 5d": 95, "the rest": 5}}, "structure": {"cell": {"a": 9.967, "c": 23.071}, "sites": [["Ba", "6c", 0, 0, 0.2465], ["Ba", "18h", 0.161, 0.839, 0.5776], ["Bi", "9d", 0.5, 0, 0.5], ["As", "3b", 0, 0, 0.5], ["Br", "3a", 0, 0, 0], ["Br", "9e", 0.5, 0, 0]], "relaxed_in": "r²SCAN+rVV10", "starting_structure": "a calculated one from the Alexandria database"}, "ground_state": {"method": "r²SCAN+rVV10", "program": "our DFT code", "energy_above_hull_meV_per_atom": 47, "magnetic_order": "none"}, "notes_on_the_results": {"notes": ["The highest energy at which Ba 5p holds most of the states is −13.30 eV, and the next band begins 4.10 eV above that."]}, "run_times": {"this_property": ["Our DFT code, r²SCAN+rVV10 single point with density of states, 2 runs (16 atoms, 4×4×4 k-mesh, 7×7×7 k-mesh for the density of states): 50 to 55 s each on 16 vCPUs (Intel Xeon).", "Of these, the runs added for the analysis of the shells (methods run: r²SCAN+rVV10) used 15 vCPU-minutes.", "Of these, the runs added for the analysis of the band edges (methods run: r²SCAN+rVV10) used 13 vCPU-minutes.", "A calculation may also rest on runs that weren't added for it."]}}